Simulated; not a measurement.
{"formula": "Cs2UI6", "space_group": "Fm-3m", "property": "band gap", "method": {"name": "HSE06, without phonons or spin–orbit coupling", "program": "dft", "known_error": "We have no test on such magnets, and in our tests on four magnetic dioxides of actinides HSE06 missed the measured gap by 0.3 eV on average."}, "notes": ["Whether the gap is direct is judged in the zone of the magnetic cell, which is twice as large as the crystal's primitive cell and folds its bands.", "Spin–orbit coupling, which is left out, splits a partly filled f shell, and may change this gap markedly.", "The remaining notes are on the crystal's structure and ground state.", "The ground state's moments on uranium are the spins alone, without the orbital moments that spin–orbit coupling brings. The real moments on uranium, and their order, may be quite different, or they may vanish.", "An order of f orbitals can distort a crystal far more here than it really does.", "r²SCAN+U can choose the wrong magnetic order, or give one to a crystal that really has none."], "caution": "The crystal's structure or ground state is in some doubt; see the notes after the results.", "structure": {"cell": {"a": 12.071}, "sites": [["Cs", "8c", 0.25, 0.25, 0.25], ["U", "4a", 0, 0, 0], ["I", "24e", 0.2501, 0, 0]], "relaxed_in": "r²SCAN+U (U = 1 eV on uranium)", "starting_structure": "a calculated one, made by putting other elements into a structure from the Materials Project or the Crystallography Open Database and relaxing it with the learned potential PET-OMat"}, "values": {"band_gap_eV": 2.6, "gap_type": "direct", "least_direct_gap_eV": 2.6, "band_gap_with_spin_orbit_eV": null, "sizes_of_the_largest_moments_within_atomic_spheres_μB": {"U": 2.02}}, "ground_state": {"method": "r²SCAN+U", "program": "dft", "energy_above_hull_meV_per_atom": 0, "band_gap_eV": 1.57, "band_gap_with_spin_orbit_eV": 1.45, "magnetic_order": "antiferromagnetic", "kind_of_order_is_decided_in_this_method": false}, "notes_on_the_results": {"notes": ["HSE06 with spin–orbit coupling isn't set up here for magnets. The change that the coupling makes in r²SCAN+U would leave a gap of 2.48 eV, but what it does to this partly filled shell there needn't hold in HSE06.", "The remaining notes are on the crystal's structure and ground state.", "The magnetic order is undecided, since the states that were compared may fill their orbitals differently.", "An earlier run with moments ended about 35 meV per atom below the ground state that is given, in a state of the electrons that the final runs didn't find again. So the crystal's energy is probably too high by about that, and the differences between its magnetic orders are in doubt.", "An order of the f orbitals strains the crystal by up to 1.3% and shifts atoms by up to 0.02 Å, which is averaged out in the structure that is given.", "The ground state's band edges weren't searched for again with spin–orbit coupling, so its gap with that may be too wide."]}, "run_times": {"this_property": ["HSE06 single point with band energies, 2 runs (18 atoms, 8 k-points, bands at 5 k-points, spin-polarised): 8.6 to 11 min each on 32 vCPUs (Intel Xeon).", "PBEsol+U single point, 2 runs (18 atoms, 4 k-points, spin-polarised): 34 to 49 s each on 4 vCPUs (Intel Xeon).", "PBEsol+U search for the lowest filling of the orbitals (18 atoms, 4 k-points, spin-polarised, light settings): 11 min on 4 vCPUs (Intel Xeon).", "Together these used 11 vCPU-hours."]}}